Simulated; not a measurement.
{"formula": "Ag2CuAsO4", "space_group": "P1", "property": "point defect", "of": {"defect": "Ni on Cu's site"}, "method": {"name": "HSE06 supercell at one k-point, with the atoms held where r²SCAN left them after a search in PBEsol, and corrected for its size", "program": "VASP 6.6.1, with our DFT code for the band gap and the permittivities, and pydefect 0.10.1 for the correction", "known_error": "Twelve levels of V to Ni in five semiconductors, none an oxide or halide, lay 0.2 eV too near the valence band on average and up to 0.75."}, "notes": ["Charges from +3 to −1 were calculated, in a supercell of 64 atoms whose images lie 10.1 Å apart. There, at one mean-value k-point, away from Γ, VASP relaxed 26 defect structures with PBEsol, and then, with r²SCAN, the best at each charge that the defect held. A relaxation stops, often at its first step in the second functional, once it is predicted to gain under 4 meV more in the first or 8 meV in the second, and that gain is counted. One that runs out of steps may have up to 50 meV left. The size correction (after Kumagai and Oba) uses a static permittivity of 10.7 to 12.7 by axis.", "VASP then ran HSE06 on four of the defect's structures and on the perfect cell, with the atoms held. Those are the states that were stable in r²SCAN or might become so, with any other spin that lay lowest in PBEsol but that neither of the two could hold, and the hybrid hasn't tested any other charge. The valence-band top is the perfect cell's highest level, moved by r²SCAN's step from its k-point to the true top, and the gap of 1.1 eV is HSE06's by our DFT code.", "Where Ni has a partly filled d or f shell, its levels are less sure, since its structures and spins come from semilocal functionals, and a hybrid too can misplace such a shell.", "Only the nearest neighbours are listed, so longer bonds may be left out.", "The remaining notes are on the crystal's structure and ground state.", "r²SCAN binds monovalent Cu in oxides too weakly against divalent Cu and the metal, by about 0.1 eV for each Cu atom in our test against measurement. So it makes Cu₂O unstable against CuO and Cu, though the real one is stable.", "r²SCAN puts Cu's and Ag's filled d levels too high, so such a compound's gap is typically 0.8 to 1.5 eV too narrow, and can close."], "caution": "Some of these results are doubtful; see the notes after them.", "values": {"host_band_gap_eV": 1.1, "stable_charges": null, "transition_levels": [{"charges": "+1/0", "above_valence_band_eV": null, "below_conduction_band_eV": null}]}, "structure": {"cell": {"a": 4.998, "b": 5.058, "c": 5.294, "alpha": 63.7, "beta": 64.95, "gamma": 85.22}, "sites": [["Ag", "1a", 0, 0, 0], ["Ag", "1a", 0.1661, 0.7502, 0.5344], ["Cu", "1a", 0.3814, 0.6061, 0.9755], ["As", "1a", 0.7407, 0.3126, 0.4837], ["O", "1a", 0.0924, 0.2628, 0.2618], ["O", "1a", 0.5272, 0.9908, 0.6308], ["O", "1a", 0.6147, 0.5976, 0.2576], ["O", "1a", 0.753, 0.3794, 0.7667]], "relaxed_in": "r²SCAN", "starting_structure": "a calculated one from the Alexandria database"}, "ground_state": {"method": "r²SCAN", "program": "our DFT code", "energy_above_hull_meV_per_atom": 71, "magnetic_order": "none"}, "notes_on_the_results": {"notes": ["A charge of +3 isn't counted, since its last carriers are probably the band's own, which only so small a cell holds near the defect.", "As the Fermi level rises through the gap, the defect's charge seems to go from +3 to +1, then 0. (+3/+1) isn't settled: at a charge of +2, a further electron may well be held like the one before it, but this method can't show by how much. Whatever that state's energy, the charges +3 and +1 cross 0.29 eV above the valence-band top and 0.81 eV below the conduction-band bottom. The charge of +1 may not be stable at all, since the state at a charge of +2 may lie lower. (+1/0) isn't settled: at a charge of 0, a further electron may well be held like the one before it, but this method can't show by how much. It isn't known whether the defect can turn negative.", "Counting from the valence-band top, the study from r²SCAN's energies, in the same gap, has (+1/0) not settled.", "At a charge of +1, with two unpaired electrons and 88% of the atoms' spin on one Ni, it has 4 O at 1.93 to 2.00 Å, where Cu had 4 O at 1.90 to 2.24 Å. At a charge of +3, with four unpaired electrons and 40% of the atoms' spin on one Ni, it has 4 O at 1.93 to 2.02 Å, where Cu had 4 O at 1.90 to 2.24 Å.", "In HSE06 some of the charge is in a band at a charge of −1, so that state is left out.", "At a charge of +3, HSE06 leaves a force of 0.9 eV/Å, net of any in the perfect cell, on an atom, so that state might gain up to some tenths of an eV by relaxing.", "These further numbers aren't settled. By HSE06's own states, at +3, +1, 0 and −1, (+1/0) lies 0.12 eV inside the conduction band. The energy of so spread an electron depends on the cell. At its one k-point, the perfect crystal's lowest empty level lies 0.55 eV above the conduction-band bottom, and the electron gains up to 0.15 eV by exchange with itself."]}, "run_times": {"this_property": ["Our DFT code, r²SCAN single point (8 atoms, 100 k-points): 7 s on 4 vCPUs (Intel Xeon 6975P-C).", "Our DFT code, HSE06 single point with band energies (8 atoms, 150 k-points, bands at 2 k-points): 2.1 min on 16 vCPUs (AMD EPYC).", "Our DFT code, r²SCAN single point with band energies (8 atoms, 180 k-points, bands at 4 k-points): 24 s on 4 vCPUs (Intel Xeon 6975P-C).", "Our DFT code, r²SCAN DFPT Γ-point phonons, permittivity and Born charges with their ground state (8 atoms, 216 k-points, further k-points of its own for the field's response): 1.9 min on 16 vCPUs (AMD EPYC).", "pydefect, finite-size charge corrections, 29 runs: 2 to 3 s each on 4 vCPUs, summing to 68 s.", "Its runs, timed or not, include those on the perfect crystal, and the semilocal search for the defect's structures."]}}